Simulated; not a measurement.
{"formula": "Ce2PtP2O", "space_group": "C2/m", "property": "relaxed structure and formation energy", "method": {"name": "r²SCAN", "program": "dft", "known_error": "On compounds other than oxides and halides in our tests, it missed measured formation enthalpies by 0.06 eV per atom and volumes by 1.6% on average. Its competing phases and elements may have used any of our builds. Put on one zero, their energies agreed within 0.13 meV per atom in nine of ten, but about one magnetic run in fifty ended in another state."}, "notes": ["A learned potential took the relaxation's first steps, and DFT finished it. No distortion of lower symmetry was looked for, except any that an order of spins or orbitals brings, so the crystal may be unstable against one.", "The values with spin–orbit coupling rest on a further run, with no atom moved and the spins started along c. All the others leave it out.", "The hull is built from a list of measured and predicted phases of these elements, in the same method. Most of those were relaxed by a learned potential and then loosely by DFT, which in a few left the potential's cell as it was.", "In our tests the cohesive energies of 22 transition metals missed by 0.4 eV per atom on average, and a compound carries its elements' errors in proportion.", "The states at the Fermi level are averaged over about 0.1 eV.", "A label such as Ce1 counts that element's sites, in the structure's order.", "The formation energy is relative to fcc Ce, fcc Pt, black P (measured enthalpies usually start from red P or else from white P, which lies higher) and O₂ molecules.", "Our list of phases has no other structure of this formula, so none was compared.", "r²SCAN leaves the 4f electron of trivalent Ce at the Fermi level, which can make an insulator a metal. A partly filled 4f shell has several states in r²SCAN, and a calculation can end in one that is up to 0.1 eV per atom above the lowest.", "r²SCAN can give a metal moments that are too large, or that the real one lacks, and can choose the wrong order.", "The moment on Ce is the spin alone, without the orbital moment, which opposes the spin and is usually larger."], "structure": {"cell": {"a": 14.991, "b": 4.112, "c": 9.847, "beta": 129.62}, "sites": [["Ce", "4i", 0.1301, 0, 0.4532], ["Ce", "4i", 0.1734, 0, 0.1085], ["Pt", "4i", 0.4182, 0, 0.2051], ["P", "4i", 0.1426, 0, 0.7667], ["P", "4i", 0.4569, 0, 0.8596], ["O", "4i", 0.2708, 0, 0.4155]], "relaxed_in": "r²SCAN", "before_relaxation": {"source": "a guess, made by putting other elements into another crystal's structure, and relaxing or resizing it with learned potentials", "space_group": "C2/m", "cell": {"a": 14.948, "b": 4.117, "c": 9.841, "beta": 129.97}, "sites": [["Ce", "4i", 0.1283, 0, 0.4503], ["Ce", "4i", 0.176, 0, 0.1121], ["Pt", "4i", 0.4204, 0, 0.2046], ["P", "4i", 0.1444, 0, 0.768], ["P", "4i", 0.4524, 0, 0.857], ["O", "4i", 0.2716, 0, 0.4161]]}}, "values": {"formation_energy_eV_per_atom": -2.046, "energy_above_hull_meV_per_atom": 11, "cohesive_energy_eV_per_atom": 5.92, "band_gap_eV": 0.0, "states_at_fermi_level_per_eV_per_atom": 0.96, "unenhanced_sommerfeld_coefficient_mJ_per_K2_per_mol_of_atoms": 2.27, "density_g_per_cm3": 7.86, "volume_Å3_per_atom": 19.48, "magnetic_order": "antiferromagnetic", "kind_of_order_is_decided_in_this_method": true, "net_moment_μB_per_formula_unit": 0.0, "formation_energy_with_spin_orbit_eV_per_atom": -2.038, "band_gap_with_spin_orbit_eV": 0.0, "states_at_fermi_level_with_spin_orbit_per_eV_per_atom": 1.0, "dimensions_of_bonding": 3, "is_polar": false, "nearest_neighbours_Å": {"P–P": 2.18, "Pt–P": 2.33, "Ce–O": 2.36}, "neighbours": {"Ce1": "3 O (1 at 2.36 and 2 at 2.38 Å), 4 P (1 at 2.97, 1 at 3.18 and 2 at 3.21 Å) and 2 Pt at 3.22 Å [1 more P at 3.87 Å]", "Ce2": "1 O at 2.37 Å, 7 P at 2.99 to 3.26 Å and 3 Pt (1 at 3.15 and 2 at 3.20 Å)", "Pt": "3 P (1 at 2.33 and 2 at 2.34 Å) and 5 Ce (1 at 3.15, 2 at 3.20 and 2 at 3.22 Å) [PtP₃ trigonal plane]", "P1": "2 Pt at 2.34 Å (123° apart) and 5 Ce at 2.97 to 3.18 Å", "P2": "1 P at 2.18 Å, 1 Pt at 2.33 Å (P–P–Pt 115°) and 6 Ce (2 at 2.99, 2 at 3.21 and 2 at 3.26 Å)", "O": "4 Ce (1 at 2.36, 1 at 2.37 and 2 at 2.38 Å)"}, "shortest_distances_of_other_pairs_Å": {"Ce–Ce": 3.71}, "lowest_mixture_of_other_formulas": [{"formula": "Ce2PO2", "space_group": "P-3m1", "share_of_atoms": 0.417, "formation_energy_eV_per_atom": -2.988, "structure_is_by_analogy": true}, {"formula": "CePtP", "space_group": "P6_3/mmc", "share_of_atoms": 0.375, "formation_energy_eV_per_atom": -1.507, "structure_is_by_analogy": true}, {"formula": "PtP2", "space_group": "Pa-3", "share_of_atoms": 0.125, "formation_energy_eV_per_atom": -0.794, "structure_is_from": "the Materials Project"}, {"formula": "CeP", "space_group": "Fm-3m", "share_of_atoms": 0.083, "formation_energy_eV_per_atom": -1.767, "structure_is_from": "the Materials Project"}], "energy_above_that_mixture_meV_per_atom": 11}, "notes_on_the_results": {"notes": ["Through its 4 P and 3 O, Ce1 shares faces with 2 Ce, edges with 7 Ce and 2 Pt, and corners with 7 Ce and 2 Pt. Through its 7 P and 1 O, Ce2 shares faces with 5 Ce, edges with 6 Ce and 3 Pt, and corners with 7 Ce and 4 Pt. Through its 3 P, Pt shares edges with 5 Ce, and corners with 6 Ce and 2 Pt (Pt–P–Pt 123°).", "The relaxed crystal is itself among the listed phases, one built by analogy with a form of Ce₂AuP₂O."]}, "run_times": {"relaxation_and_ground_state": ["The learned potential PET-MAD, first guess at the structure, which DFT may not use (12 atoms): 13 s on 4 vCPUs (AMD EPYC).", "r²SCAN single point (12 atoms, 40 k-points, spin-polarised): 7.5 min on 4 vCPUs (Intel Xeon).", "r²SCAN single point, 14 runs (spin-polarised, light settings): from 81 s (12 atoms, 135 k-points) to 16 min (24 atoms, 80 k-points) on 16 vCPUs (Intel Xeon), summing to 83 min.", "r²SCAN relaxation, 2 runs (spin-polarised): 55 s (12 atoms, 160 k-points, 7 steps) and 4.3 min (24 atoms, 240 k-points, 6 steps) on 16 vCPUs (Intel Xeon).", "r²SCAN single point (12 atoms, 135 k-points, light settings): 21 s on 4 vCPUs (Intel Xeon).", "r²SCAN single point, 19 runs (spin-polarised): from 16 s (12 atoms, 135 k-points, light settings) to 1.7 min (24 atoms, 240 k-points) on 16 vCPUs (Intel Xeon), summing to 18 min.", "r²SCAN single point with band energies (24 atoms, 240 k-points, bands at 294 k-points, spin-polarised): 3.0 min on 16 vCPUs (Intel Xeon).", "r²SCAN single point with density of states (24 atoms, 45 k-points, 360-point k-mesh for the density of states, spin-polarised): 82 s on 16 vCPUs (Intel Xeon).", "r²SCAN+SOC single point with density of states (24 atoms, 45 k-points, 360-point k-mesh for the density of states): 7.0 min on 16 vCPUs (Intel Xeon).", "Together these used 32 vCPU-hours."]}}